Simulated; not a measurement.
{"formula": "Rb2ThF6", "space_group": "P-62m", "property": "point defect", "of": {"defect": "Ba on Rb's site"}, "method": {"name": "HSE06 supercell at one k-point, with the atoms held where r²SCAN left them after a search in PBEsol, and corrected for its size", "program": "VASP 6.6.1, with our DFT code for the band gap and the permittivities, and pydefect 0.10.1 for the correction"}, "notes": ["Charges from +1 to −1 were calculated, in a supercell of 54 atoms whose images lie 10.3 Å apart. There, at one mean-value k-point, away from Γ, VASP relaxed ten defect structures with PBEsol, and then, with r²SCAN, the best at each charge that the defect held. A relaxation stops, often at its first step in the second functional, once it is predicted to gain under 4 meV more in the first or 8 meV in the second, and that gain is counted. One that runs out of steps may have up to 50 meV left. The size correction (after Kumagai and Oba) uses a static permittivity of 5.9 to 11.5 by axis.", "Only the nearest neighbours are listed, so longer bonds may be left out.", "The remaining notes are on the crystal's structure and ground state.", "The gap of a halide in r²SCAN is typically 25 to 35% too narrow, by our tests."], "caution": "Some of these results are doubtful; see the notes after them.", "values": {"host_band_gap_eV": 8.72, "stable_charges": [1, 0], "further_charges_may_be_stable": true, "transition_levels": [{"charges": "+1/0", "above_valence_band_eV": null, "below_conduction_band_eV": null}]}, "structure": {"cell": {"a": 6.854, "c": 3.837}, "sites": [["Rb", "2c", "1/3", "2/3", 0], ["Th", "1b", 0, 0, 0.5], ["F", "3f", 0.2201, 0, 0], ["F", "3g", 0.6657, 0, 0.5]], "relaxed_in": "r²SCAN", "starting_structure": "a measured one from the Crystallography Open Database"}, "ground_state": {"method": "r²SCAN", "program": "our DFT code", "energy_above_hull_meV_per_atom": 0, "magnetic_order": "none"}, "notes_on_the_results": {"notes": ["VASP then ran HSE06 on two of the defect's structures and on the perfect cell, with the atoms held. Those are the states that were stable in r²SCAN or might become so, and the hybrid hasn't tested any other charge. The valence-band top is the perfect cell's highest level, moved by r²SCAN's step from its k-point to the true top, and the gap of 8.7 eV is HSE06's by our DFT code. These values leave out spin–orbit coupling, which narrows the ground state's gap by 0.04 eV.", "As the Fermi level rises through the gap, the defect's charge goes from +1 to 0. (+1/0) isn't settled: at a charge of 0, the study in r²SCAN, with self-interaction taken out, traps its electron, and the hybrid binds it less than that study does, and by under 0.6 eV if at all, on a structure from that study. It isn't known whether the defect can turn negative.", "Counting from the valence-band top, the study from r²SCAN's energies, in the same gap, has (+1/0) at 7.02 eV. That study's energy at a charge of 0 isn't plain r²SCAN's, whose self-interaction tends to spread a carrier. The trapped electron's energy is taken from its orbital, as calculated in the same structure without that carrier.", "At a charge of +1, it has 9 F at 2.67 to 2.79 Å, where Rb had 9 F at 2.76 to 2.98 Å.", "With self-interaction taken out, the study in r²SCAN traps an electron 1.71 eV from the conduction-band bottom, at a charge of 0. Methods can differ by half an eV or more on such a carrier, even on one structure.", "Much of the conduction-band bottom lies on Th, whose 5f levels r²SCAN misplaces, so the defect's levels are less sure than usual. At a charge of −1 the extra electrons spread widely from each of the search's usual starting structures that settled in PBEsol, whose conduction band lies too low. So four distorted starting structures were relaxed again at a k-point where that band lies 0.12 eV higher. None gave a settled structure with those electrons localised in the gap. A DX centre isn't ruled out.", "These further numbers aren't settled. A state at a charge of 0 isn't counted, since a carrier is bound less than in r²SCAN with its self-interaction taken out. If it is counted, then by HSE06's own states, at +1 and 0, (+1/0) lies 0.04 eV inside the conduction band. The energy of so spread an electron depends on the cell. At its one k-point, the perfect crystal's lowest empty level lies 0.33 eV above the conduction-band bottom, and the electron gains up to 0.14 eV by exchange with itself.", "No starting structure put a second electron into the first one's distortion, so a state with two may lie lower than any here, which would deepen its level or add one.", "HSE06 often makes so wide a gap too narrow, by a few tenths of an eV or, in the widest, by over 2 eV, so levels may lie further from one edge or both than is given, and one just inside the true gap may be missed."], "on_the_method": {"known_error": "Twenty donors' levels were 0.13 eV from measured ones on average, but the eight deeper than 0.1 eV were 0.3 off and the worst 1.2."}}, "run_times": {"this_property": ["Our DFT code, r²SCAN single point (9 atoms, 96 k-points): 7 s on 4 vCPUs (AMD EPYC).", "Our DFT code, HSE06 single point with band energies (9 atoms, 45 k-points, bands at 3 k-points): 20 s on 16 vCPUs (AMD EPYC).", "Our DFT code, r²SCAN single point with band energies (9 atoms, 200 k-points, bands at 4 k-points): 10 s on 4 vCPUs (AMD EPYC).", "Our DFT code, r²SCAN DFPT Γ-point phonons, permittivity and Born charges with their ground state (9 atoms, 96 k-points, further k-points of its own for the field's response): 19 s on 16 vCPUs (AMD EPYC).", "pydefect, finite-size charge corrections, 13 runs: 1 to 3 s each on 4 vCPUs, summing to 24 s.", "Its runs, timed or not, include those on the perfect crystal, and the semilocal search for the defect's structures."]}}